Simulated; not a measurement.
{"formula": "Pb5S2I6", "space_group": "C2/m", "property": "an insulator's quasiparticle gap, as photoemission measures it", "method": {"name": "G₀W₀, starting from the crystal as relaxed in r²SCAN+rVV10", "program": "dft", "settings": {"start": "r²SCAN"}, "as_run": ["G₀W₀ from r²SCAN, by the DFT code, on the structure that r²SCAN+rVV10 relaxed in the DFT code, with the screening's full dependence on frequency and without spin–orbit coupling or phonons."], "by_quantity": ["band gap, least direct gap: G₀W₀ from r²SCAN"], "in_general": "One step of many-body perturbation theory corrects a starting functional's band edges for screened exchange and correlation. Excitons, phonons and spin–orbit coupling, which usually lower absorption edges, are left out. Started from r²SCAN it averaged 0.1 eV above 24 simple solids' measured gaps, and started from HSE06 0.3, scattering by 0.2. From r²SCAN, shallow filled d levels left gaps too narrow, by 1.4 eV in CuCl and 0.5 in ZnO, probably partly because our basis is incomplete. The DFT code calculates the quasiparticle levels. Our own scripts extrapolate them in plane waves and k-points, interpolate the corrections onto the crystal's denser bands, and for heavy atoms may estimate spin–orbit coupling from its effect in r²SCAN."}, "notes": ["G₀W₀ from r²SCAN, by the DFT code, on the structure that r²SCAN+rVV10 relaxed in the DFT code, with the screening's full dependence on frequency and without spin–orbit coupling or phonons."], "caution": "Some of these results are doubtful; see the notes after them.", "structure": {"cell": {"a": 14.4, "b": 4.451, "c": 14.642, "beta": 98.04}, "sites": [["Pb", "2a", 0, 0, 0], ["Pb", "4i", 0.127, 0, 0.4637], ["Pb", "4i", 0.216, 0, 0.7606], ["S", "4i", 0.281, 0, 0.5951], ["I", "4i", 0.1193, 0, 0.2036], ["I", "4i", 0.3633, 0, 0.0645], ["I", "4i", 0.4268, 0, 0.3557]], "relaxed_in": "r²SCAN+rVV10", "starting_structure": "a measured one from the Crystallography Open Database"}, "values": {"band_gap_by_G₀W₀_from_r²SCAN_in_eV": 2.79, "least_direct_gap_by_G₀W₀_from_r²SCAN_in_eV": 2.79, "excess_of_the_least_direct_gap_over_the_band_gap_by_G₀W₀_from_r²SCAN_in_eV": 0}, "notes_on_the_results": {"notes": ["Band gap by G₀W₀: 2.79 eV, direct, at the zone-boundary point k = (1, 0, 0). Here k is in the reciprocal axes of the conventional cell.", "In r²SCAN without rVV10, G₀W₀'s two edge states lie 2.12 eV apart. With bare exact exchange in place of r²SCAN's exchange and correlation they would lie 7.5 eV apart, so screening takes back 4.8 eV. The quasiparticles' weights Z are 0.76 at the top and 0.80 at the bottom.", "Convergence: 15 k-points, with the screening and the empty bands cut off at 100 eV, give an unconverged 2.66 eV. Extrapolating the mesh, from 5 and 15 points, changes that by −0.02 eV. Extrapolating the basis, by runs with harder PAW files and cutoffs of up to 260 eV on a coarser mesh, and by a remainder that is fitted to higher cutoffs in small cells, changes it by +0.14 eV. An edge lies between the mesh's points, where the correction is interpolated. The numerical error is about ±0.08 eV, mostly from the basis.", "Spin–orbit coupling narrows r²SCAN's gap by 0.52 eV, and with its effect on each edge G₀W₀ would give about 2.27 eV."], "on_the_method": {"caveats": ["An edge lies between the mesh's points, where the correction is interpolated. The numerical error is about ±0.08 eV, mostly from the basis."], "uncertainty_of_the_calculation": {"band gap": "0.08 eV"}}}, "run_times": {"this_calculation": ["G₀W₀@r²SCAN quasiparticle energies with their ground state, 3 runs (13 atoms): from 22 s (3 k-points, 1,147 bands, 100 eV screening cutoff) to 44 s (5 k-points, 1,147 bands, 100 eV screening cutoff) on 4 vCPUs (Intel Xeon), summing to 1.8 min.", "G₀W₀@r²SCAN quasiparticle energies with their ground state, 2 runs (13 atoms): 35 s (15 k-points, 1,147 bands, 100 eV screening cutoff) and 99 s (3 k-points, 2,348 bands, 165 eV screening cutoff) on 16 vCPUs (Intel Xeon).", "G₀W₀@r²SCAN quasiparticle energies with their ground state (13 atoms, 3 k-points, 4,535 bands, 260 eV screening cutoff): 1.9 min on 60 vCPUs (AMD EPYC).", "r²SCAN+rVV10 single point with band energies (13 atoms, 24 k-points, bands at 4 k-points): 9 s on 4 vCPUs (Intel Xeon).", "r²SCAN single point, 2 runs (13 atoms): 9 s (24 k-points) and 20 s (80 k-points) on 4 vCPUs (AMD EPYC).", "r²SCAN single point with band energies (13 atoms, 24 k-points, bands at 63 k-points): 8 s on 16 vCPUs (AMD EPYC).", "r²SCAN single point with band energies (13 atoms, 24 k-points, bands at 10 k-points): 10 s on 4 vCPUs (AMD EPYC).", "r²SCAN+SOC single point with band energies (13 atoms, 24 k-points, with a search for the band edges over many further k-points): 16 s on 16 vCPUs (AMD EPYC).", "Together these used 2.8 vCPU-hours."]}}